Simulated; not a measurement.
{"formula": "KCu5V3O13", "space_group": "P-1", "property": "band gap", "method": {"name": "HSE06, without phonons or spin–orbit coupling", "program": "dft", "known_error": "In our tests on nine magnetic oxides of copper, HSE06's gap was always wider than the measured one, by 1.4 eV on average."}, "notes": ["Whether the gap is direct is judged in the zone of the magnetic cell, which is twice as large as the crystal's primitive cell and folds its bands.", "Excitations within a partly filled d shell can absorb light far below this gap.", "The remaining notes are on the crystal's structure and ground state.", "r²SCAN can choose the wrong magnetic order, or give one to a crystal that really has none."], "values": {"band_gap_eV": 3.27, "gap_type": "direct", "least_direct_gap_eV": 3.27, "sizes_of_the_largest_moments_within_atomic_spheres_μB": {"Cu": 0.77}}, "structure": {"cell": {"a": 6.052, "b": 8.212, "c": 10.689, "alpha": 97.85, "beta": 92.78, "gamma": 90.4}, "sites": [["K", "2i", 0.246, 0.0199, 0.4006], ["Cu", "2i", 0.0038, 0.6019, 0.7722], ["Cu", "2i", 0.221, 0.1089, 0.1027], ["Cu", "2i", 0.258, 0.307, 0.6449], ["Cu", "2i", 0.2773, 0.3549, 0.9395], ["Cu", "2i", 0.489, 0.3943, 0.2335], ["V", "2i", 0.2414, 0.6253, 0.4941], ["V", "2i", 0.2544, 0.6834, 0.1193], ["V", "2i", 0.26, 0.9715, 0.7874], ["O", "2i", 0.0048, 0.7299, 0.4681], ["O", "2i", 0.019, 0.6256, 0.1874], ["O", "2i", 0.0254, 0.8453, 0.7787], ["O", "2i", 0.2351, 0.3431, 0.1166], ["O", "2i", 0.2323, 0.8848, 0.1174], ["O", "2i", 0.2478, 0.5499, 0.656], ["O", "2i", 0.2522, 0.0769, 0.663], ["O", "2i", 0.2552, 0.464, 0.3812], ["O", "2i", 0.2796, 0.1148, 0.9238], ["O", "2i", 0.2691, 0.5913, 0.9658], ["O", "2i", 0.4555, 0.7484, 0.4805], ["O", "2i", 0.4836, 0.8453, 0.7767], ["O", "2i", 0.4914, 0.3647, 0.798]], "relaxed_in": "r²SCAN", "starting_structure": "a measured one from the Crystallography Open Database"}, "ground_state": {"method": "r²SCAN", "program": "dft", "energy_above_hull_meV_per_atom": 12, "band_gap_eV": 0.94, "magnetic_order": "antiferromagnetic"}, "run_times": {"this_property": ["HSE06 single point with band energies (88 atoms, 6 k-points, bands at 1 k-point, spin-polarised): 3.9 min on 32 vCPUs (Intel Xeon)."]}}